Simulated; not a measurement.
{"title": "A matched pair for the selective deposition of Mo: MoCl₅, with C₆H₆ as the inhibitor, on Mo(110) and on Si₃N₄", "precursor": "MoCl₅ [molybdenum pentachloride]", "inhibitor": "C₆H₆ [benzene]", "co-reactant": "H₂ [hydrogen]", "series": ["Selective deposition: MoCl₅ [molybdenum pentachloride], after each inhibitor, on two surfaces. The first is bare Mo(110), and the second is amorphous Si₃N₄ with 4.3 NH₂ and 4.3 NH per nm²"], "method": "Plane-wave PAW DFT, on periodic slabs. Learned potentials quenched any glass and proposed the poses and paths, and r²SCAN+rVV10 refined the lowest, so it gives the structures, bond lengths and charges. The other functionals' energies are single points on those structures, with hybrids only where the slab has a gap. A lower pose or path may exist, and only a few sorts of first reaction were searched. On a layer those were up to three sorts at what is left of the surface, and one attack on the inhibitor.", "known_errors": "Such calculations failed our test of whether they predict a measured selectivity. A kinetic rule, which we fixed beforehand, turned their energies into a call of growth on one surface, on the other, or with no selectivity. It was right for 22 of 50 published cases (44%), where always saying “no selectivity” is right for 25. Of the 25 selective cases it got 6 and had 3 backwards, and it called 9 of the other 25 selective. Where all the functionals agreed it was right for 19 of 38. On 24 further cases it got 11, as does that same guess. This tests the slabs, the energies and that rule together, and says nothing of any one energy's accuracy. The simpler comparisons of rates that are given here weren't tested themselves, and neither they nor the methods' agreement should be read as a forecast of whether or where a film grows. Each surface is one small, ideal patch, which is taken to stay as it is. A rate is that of the most reactive site that was found, however scarce, so a face with few such sites can seem as reactive as one with many. Steps, grain boundaries, dirt, later reactions, the precursor's decomposition in the gas and the growth of nuclei are left out, so a ratio of first steps' rates isn't a film's selectivity. This method's transition states missed our check against measurements: r²SCAN+rVV10 put 18 of 19, mostly of small molecules on silicon and metals, lower against the gas than experiments do, and was off by 0.38 eV on average (76% of their mean size, or 3.7 decades in a rate at 250 °C), and rev-vdW-DF2 by 0.30 eV (59%). A second check judged r²SCAN+rVV10's mean errors by pass marks that we fixed beforehand. Its measurements are mostly of small molecules, and its desorptions mostly of weakly bound ones, near 200 K. The 55 free-energy barriers to desorption from metals were 22% off, mostly too high, which passes, but is no better than guessing one value for all (rev-vdW-DF2 was 30% off, mostly too low, and misses). Without Au and Ag r²SCAN+rVV10's error is 32%, which would miss. The 31 on bare oxides and graphite were 18% off, which passes (rev-vdW-DF2 was 29% off, and misses). The 20 prefactors of desorption were 1.5 decades off, mostly too high, which only just passes, but is no better than guessing one value for all. The 16 free-energy barriers to a first reaction on metals were 26% off, mostly too low, which misses (rev-vdW-DF2 was 26% off, mostly too low, and misses). The 14 free-energy barriers to a layer's decomposition on metals were 51% off, mostly too high, which misses, and is no better than guessing one value for all (rev-vdW-DF2 was 50% off, and misses). The worst was four times too high, in a perfect layer that left its fragments no free site, and 3 more layers gave no value. The 10 chances that a precursor reacts at a collision were 4.2 decades off, too high in 8, which misses, and is no better than guessing one value for all (rev-vdW-DF2 was 4.0 decades off, too high in 8, and misses). About half of those references are our estimates from the dose that saturates a face, whereas the calculation is for its best site. The 12 chances that H₂ or CH₄ reacts at a collision with a metal were 1.6 decades off, too high in 12, which passes (rev-vdW-DF2 was 1.0 decades off, too high in 10, and passes). The 43 full layers' densities were 27% off, which misses. On metals the outcome was right for 42 of 43 molecules that react on heating, and 18 of 27 that leave whole, which misses. Another 5 of its slowest cases hadn't ended. No rate was checked for a precursor of Mo, Ru or Hf, on a native oxide, or for any precursor on a layer. The Si₃N₄ slab isn't in its lowest form. The values here count from the slab as it was prepared, unless they say otherwise.", "definitions": "Energies are electronic ones, in eV, with no zero-point term. A binding energy, a top and a reaction energy count from the surface and the molecule apart, and are negative where they lie lower. A reaction's top is its highest saddle, or what stands in for one, and its products may lie higher still. Its barrier is that top above the whole molecule's bound state, as it's given. No barrier was searched between that state and the gas or a path's start, so the desorption barrier is taken as the binding's size. A reaction's values are those of the site where its path was followed, and its product may lie lower at another. A table of the fastest reaction's rates takes each method's own fastest at each temperature. But on a layer each reaction's way in from the gas was followed too, and gives the top where it's the harder step. A layer's loss counts from the intact layer, with any co-reactant apart. It's that of one of the better-held molecules, so a weaker one may go sooner, and the last ones later. A method that has no value for it is given r²SCAN+rVV10's in the fates. Those and the uptakes are a freshly dosed layer's, before any co-reactant. A star marks what is bound to the surface, and ·H a molecule or ligand that has taken up a hydrogen.", "rates": {"about": "Rates are by transition-state theory, from each named method's energies on r²SCAN+rVV10's structures, with a value for each temperature. The spread is the range of the methods' logarithms. rev-vdW-DF2 and optB88-vdW are close kin, so their agreement shows little. Gases are ideal, with their translation, rigid rotation, symmetry number and spin. Calculated vibrations are r²SCAN+rVV10's harmonic ones, of the whole molecule and of the surface's light atoms that it engages. A small imaginary one counts as real, and any under 50 cm⁻¹ is raised to that. Vibrations from the clean face are r²SCAN+rVV10's harmonic ones for the same sort of state without the inhibitor, so they leave out any entropy that crowding takes. Estimated vibrations come from a rule of ours, which turns a gas's rigid motions into soft vibrations and is fitted to calculated ones, so their prefactors are only typical ones. On 919 calculated states, most of them outside that fit, it misses the free energy's thermal part by 12% on average (about 13-fold in a rate at 280 °C), and by far more with bulky ligands, so it's shifted to match a like calculated state where there is one. Every site is taken to cover 0.2 nm², to match the calculated one, to ignore its neighbours and to trap each molecule that strikes it while it's empty. Desorption follows from that by detailed balance. “At once” marks a constant over kT/h, about 10¹³ s⁻¹, where this theory fails and no spread is given. A reaction's rate is how fast an unreacted site is converted for good, if that were its only reaction. A product can fall back until its by-product leaves, or until a further step uses it up, which is assumed to take a second. Only the time that a site spends unreacted is counted, so a rate can exceed that step's. A reaction with no barrier, whose product lies below the bound molecule, is taken straight from the gas, with no wait as that molecule, so its rate is an upper limit. A layer's group that leaves as a molecule counts as lost only once it's in the gas. An H atom that splits off an arriving molecule on a metal is assumed not to return. The rate includes the wait for a molecule, so it can't exceed the collisions, and methods that all reach that limit may still differ on the barrier. Tunnelling, other conformers and a weakly bound molecule's free gliding are left out, so the spread isn't the whole error. These are single steps on an ideal face, and not rates of growth.", "celsius": [250, 400, 550], "pressures_Pa": {"inhibitor": 100, "co-reactant": 100}}, "surfaces": {"Mo(110)": {"is": "bare Mo(110)", "work_function_eV": {"r²SCAN+rVV10": 4.74}}, "Si₃N₄": {"is": "amorphous Si₃N₄ with 4.3 NH₂ and 4.3 NH per nm²", "note": "This is one patch of 1.2 nm² of one glass, whose sites differ from each other and from other patches'. Its top has tetrahedra that share an edge, which may be unusually reactive.", "slab's_band_edges_from_the_vacuum_eV": {"r²SCAN+rVV10": {"highest_filled": -4.53, "lowest_empty": -0.76}, "HSE06-D3(BJ)": {"highest_filled": -5.15, "lowest_empty": -0.75}}}}, "precursor_on_the_clean_surfaces": {"Mo(110)": {"cell": "1.12 nm², 64 atoms before the gas, 3×3 k-points and 510 eV", "doubts": ["Some of these results are doubtful; see the notes after them."], "whole_molecule": {"held_by": "4 bonds between its Mo and the face's Mo and 8 bonds between its Cl and the face's Mo", "shortest_distances_Å": {"its Mo to the face's Mo": 2.58, "its Cl to the face's Mo": 2.41}, "its_most_stretched_bond": "Mo–Cl, by 16%", "bader_charge_of_the_bound_molecule_e": -1.8, "binding_energy_eV": {"r²SCAN+rVV10": -6.78, "rev-vdW-DF2": -6.31, "optB88-vdW": -6.23, "spread": "0.55 eV (8%)"}, "vibrations": "calculated", "desorption": {"log10_prefactor_per_second_at_400_C": 17.4, "log10_rate_constant_per_second": {"r²SCAN+rVV10": [-46.6, -32.3, -23.3], "rev-vdW-DF2": [-42.0, -28.8, -20.4], "optB88-vdW": [-41.3, -28.2, -19.9], "spread": [5.3, 4.1, 3.4]}}}, "fastest_reaction_by_r²SCAN+rVV10_at_400_C": {"equation": "MoCl₅ → MoCl₄* + Cl*", "doubts": ["Some of these results are doubtful; see the notes after them."], "sort": "scission of its Mo–Cl bond", "bader_charge_of_the_gas's_atoms_at_its_end_e": -2.19, "reaction_energy_eV": {"r²SCAN+rVV10": -7.56, "rev-vdW-DF2": -6.98, "optB88-vdW": -6.85, "spread": "0.71 eV (9%)"}, "vibrations": "calculated", "notes_on_the_results": {"doubts": ["No barrier was found on the path to its product, so its rate is an upper limit."]}}, "notes_on_the_results": {"doubts": ["The search for poses also met a reacted state (MoCl₅ → MoCl₃* + Cl* + Cl*) at about -7.7 eV in r²SCAN+rVV10, below the bound molecule and every product on the surface that is given. No path to it is given, so the molecule may be held more firmly than these values and rates suggest."]}}, "Si₃N₄": {"cell": "1.16 nm², 105 atoms before the gas, 1×1 k-points and 510 eV", "doubts": ["Some of these results are doubtful; see the notes after them."], "whole_molecule": {"held_by": "1 bond between its Mo and the face's N and 2 hydrogen bonds between its Cl and the face's H", "shortest_distances_Å": {"its Mo to the face's N": 1.88, "its Cl to the face's H": 2.08}, "its_most_stretched_bond": "Mo–Cl, by 10%", "bader_charge_of_the_bound_molecule_e": -0.68, "binding_energy_eV": {"r²SCAN+rVV10": -2.49, "rev-vdW-DF2": -2.27, "optB88-vdW": -2.47, "HSE06-D3(BJ)": -2.83, "spread": "0.56 eV (22%)"}, "vibrations": "calculated", "desorption": {"log10_prefactor_per_second_at_400_C": 18.3, "log10_rate_constant_per_second": {"r²SCAN+rVV10": [-4.3, 0.8, 3.9], "rev-vdW-DF2": [-2.2, 2.4, 5.2], "optB88-vdW": [-4.1, 0.9, 4.1], "HSE06-D3(BJ)": [-7.5, -1.8, 1.9], "spread": [5.3, 4.2, 3.3]}}}, "fastest_reaction_by_r²SCAN+rVV10_at_400_C": {"equation": "N–H* + MoCl₅ → N–MoCl₄* + HCl", "sort": "exchange of its Cl with the face's N–H", "lengths_at_its_top_Å": {"N–H, parting": 3.25, "Mo–Cl, parting": 3.53, "Mo–N, forming": 1.92}, "vibrations": "calculated", "log10_prefactor_per_second_at_400_C": 12.4, "notes_on_the_results": {"doubts": ["At its path's end the HCl has given its proton to another atom, so its desorption energy includes its forming again."]}}, "other_reactions": [{"equation": "MoCl₅ → MoCl₅*, with new covalent bonds", "r²SCAN+rVV10": {"reaction_energy_eV": -1.59}, "notes_on_the_results": {"doubts": ["At 400 °C its product mostly falls back."]}}], "notes_on_the_results": {"doubts": ["One of the face's protons moved to, or well towards, another atom under the bound molecule. The binding includes that, and no barrier to it was searched for."]}}}, "inhibitor_on_the_clean_surfaces": {"Mo(110)": {"cell": "1.12 nm², 64 atoms before the gas, 3×3 k-points and 510 eV", "whole_molecule": {"held_by": "10 bonds between its C and the face's Mo", "shortest_distances_Å": {"its C to the face's Mo": 2.19}, "its_most_stretched_bond": "C–C, by 5%", "bader_charge_of_the_bound_molecule_e": -0.97, "binding_energy_eV": {"r²SCAN+rVV10": -2.8, "rev-vdW-DF2": -2.51, "optB88-vdW": -2.32, "spread": "0.48 eV (17%)"}, "vibrations": "calculated", "desorption": {"log10_prefactor_per_second_at_400_C": 16.8, "log10_rate_constant_per_second": {"r²SCAN+rVV10": [-4.0, -0.2], "rev-vdW-DF2": [-7.3, -1.9], "optB88-vdW": [-5.3, -0.4, 2.7]}}}, "fastest_reaction_by_r²SCAN+rVV10_at_400_C": {"equation": "C₆H₆ → C₆H₅* + H*, by C–H scission", "doubts": ["Some of these results are doubtful; see the notes after them."], "sort": "scission of one of its C–H bonds", "lengths_at_its_top_Å": {"C–H, parting": 1.67}, "bader_charge_of_the_gas's_atoms_at_its_end_e": -1.65, "barrier_eV": {"r²SCAN+rVV10": 0.93, "rev-vdW-DF2": 0.86, "optB88-vdW": 0.89, "spread": "0.07 eV (8%)"}, "top_eV": {"r²SCAN+rVV10": -1.87, "rev-vdW-DF2": -1.65, "optB88-vdW": -1.43, "spread": "0.44 eV (24%)"}, "reaction_energy_eV": {"r²SCAN+rVV10": -2.82, "rev-vdW-DF2": -2.51, "optB88-vdW": -2.3, "spread": "0.52 eV (18%)"}, "vibrations": "calculated", "log10_prefactor_per_second_at_400_C": 13.5, "notes_on_the_results": {"doubts": ["By r²SCAN+rVV10 at 400 °C its H could return within a second, so its rate holds only if that H is carried off."]}}, "log10_rate_of_the_fastest_reaction_per_site_per_second": {"r²SCAN+rVV10": [5.2, 5.4, 5.3], "rev-vdW-DF2": [5.4, 5.4, 5.3], "optB88-vdW": [5.3, 5.4, 5.3], "spread": [0.2, 0.0, 0.0]}}, "Si₃N₄": {"cell": "1.16 nm², 105 atoms before the gas, 1×1 k-points and 510 eV", "whole_molecule": {"held_by": "no bond or hydrogen bond, going by distances", "shortest_distances_Å": {"its C to the face's H": 2.6}, "bader_charge_of_the_bound_molecule_e": -0.01, "binding_energy_eV": {"r²SCAN+rVV10": -0.53, "rev-vdW-DF2": -0.46, "optB88-vdW": -0.6, "HSE06-D3(BJ)": -0.63, "ωB97M-V": -0.59, "spread": "0.17 eV (32%)"}, "vibrations": "calculated", "desorption": {"log10_prefactor_per_second_at_400_C": 14.7, "log10_rate_constant_per_second": {"r²SCAN+rVV10": [10.9, 11.8, 12.3], "rev-vdW-DF2": [11.6, 12.3, 12.7], "optB88-vdW": [10.2, 11.2, 11.8], "HSE06-D3(BJ)": [11.0, 11.7], "ωB97M-V": [10.3, 11.3, 11.9]}}}, "reactions": "None was found, of the sorts that are searched."}}, "inhibitor_layers": {"Mo(110)": {"form": "a layer of C₆H₅ from C₆H₆, held by C–Mo bonds (C₆H₆ → C₆H₅* + ½ H₂)", "molecules_in_the_cell": 4, "molecules_per_nm2": 2.6, "height_Å": 2.9, "bonds_to_the_face": {"C–Mo": {"for_each_molecule": 9.2, "mean_Å": 2.34}}, "share_of_the_face_hidden_from_above": 0.85, "widest_opening_with_one_missing_Å": 6.1, "energy_of_adding_the_first_eV": {"r²SCAN+rVV10": -1.99, "rev-vdW-DF2": -1.82, "optB88-vdW": -1.65, "spread": "0.34 eV (17%)"}, "loss_by_H₂": {"equation": "C₆H₅* + H₂ → C₆H₆ + H*", "doubts": ["Some of these results are doubtful; see the notes after them."], "top_eV": {"r²SCAN+rVV10": 0.44, "rev-vdW-DF2": 0.47, "optB88-vdW": 0.5, "spread": "0.06 eV (14%)"}, "note": "In r²SCAN+rVV10 its top is crossed far faster than this, and the rate is set by the escape of what leaves.", "reaction_energy_with_the_by_product_adsorbed_eV": {"r²SCAN+rVV10": -1.14, "rev-vdW-DF2": -1.01, "optB88-vdW": -1.0, "spread": "0.14 eV (12%)"}, "reaction_energy_with_the_by_product_in_the_gas_eV": {"r²SCAN+rVV10": 1.15, "rev-vdW-DF2": 1.01, "optB88-vdW": 0.83, "spread": "0.32 eV (28%)"}, "the_same_with_the_product_settled_to_a_lower_form_which_the_rates_do_not_use_eV": {"r²SCAN+rVV10": 1.04, "rev-vdW-DF2": 0.89, "optB88-vdW": 0.72, "spread": "0.32 eV (31%)"}, "vibrations": "calculated", "notes_on_the_results": {"doubts": ["The layer is crowded, in that its weakest molecule gains 0.3 eV less than a lone one in r²SCAN+rVV10. Any one molecule's loss can relieve that, so a fast loss may only thin the layer."]}}}, "Si₃N₄": {"no_layer": "No layer was built, since by r²SCAN+rVV10 the whole molecule leaves within a second even at 100 °C, and no reaction that was found would leave a lasting product within an hour at 1 kPa and up to 400 °C."}}, "precursor_on_a_full_layer": {"Mo(110)": {"cell": "1.54 nm², with 132 atoms in the slab and its layer, 2×2 k-points and a cutoff of 510 eV", "doubts": ["Some of these results are doubtful; see the notes after them."], "not_searched": ["No further reaction was searched, since in the learned potential the precursor reacts freely with the face itself."], "whole_molecule": {"held_by": "the charge that it has traded with the surface, with no bond or hydrogen bond, going by distances", "shortest_distances_Å": {"its Cl to an inhibitor's H": 2.58}, "height_of_its_Mo_above_the_undisturbed_layer's_highest_heavy_atom_Å": 3.0, "bader_charge_of_the_bound_molecule_e": -0.86, "binding_energy_eV": {"r²SCAN+rVV10": -1.92, "rev-vdW-DF2": -1.45, "optB88-vdW": -1.67, "spread": "0.47 eV (24%)"}, "vibrations": "estimated", "desorption": {"log10_prefactor_per_second_at_400_C": 16.8, "log10_rate_constant_per_second": {"r²SCAN+rVV10": [-0.2, 3.6, 6.0], "rev-vdW-DF2": [4.2, 7.1, 8.8], "optB88-vdW": [2.1, 5.4, 7.5], "spread": [4.4, 3.5, 2.8]}}}, "fastest_reaction_by_r²SCAN+rVV10_at_400_C": {"equation": "MoCl₅ → MoCl₄* + Cl*, where the product has changes beyond this equation (1 more Cl parted from the Mo)", "doubts": ["Some of these results are doubtful; see the notes after them."], "sort": "scission of its Mo–Cl bond", "reaction_energy_eV": {"r²SCAN+rVV10": -3.6, "rev-vdW-DF2": -3.12, "optB88-vdW": -3.14, "spread": "0.48 eV (13%)"}, "vibrations": "from the clean face and estimated", "notes_on_the_results": {"doubts": ["No barrier was found on the path to its product, so its rate is an upper limit.", "That nothing hinders its way from the gas is the learned potential's finding alone.", "The search moved inhibitors by up to 2.7 Å across the face, and the energies include that. No barrier to those moves was calculated, so the layer may block more than this shows.", "Other bonds changed too, or an inhibitor was pushed up, and the energies include that."]}}, "log10_rate_of_the_fastest_reaction_per_site_per_second": {"r²SCAN+rVV10": [4.1, 4.1, 4.0], "rev-vdW-DF2": [4.1, 4.1, 3.8], "optB88-vdW": [4.1, 4.1, 3.9], "spread": [0.0, 0.0, 0.2]}, "notes_on_the_results": {"doubts": ["The bound precursor is partly or wholly an ion, with no bond to the face or the layer. Such ions repel, so this binding holds only for about one to a cell, and doesn't show that they would fill the sites. No hybrid checked that transfer of charge, which semilocal functionals tend to overstate."]}}}, "precursor_on_a_layer_with_one_molecule_missing": {"Mo(110)": {"cell": "1.54 nm², with 121 atoms in the slab and its layer, 2×2 k-points and a cutoff of 510 eV", "not_searched": ["No further reaction was searched, since in the learned potential the precursor reacts freely with the face itself."], "whole_molecule": {"held_by": "bonding of its Mo to the face's Mo and bonding of its Cl to the face's Mo", "shortest_distances_Å": {"its Cl to the face's Mo": 2.45, "its Mo to the face's Mo": 2.6}, "height_of_its_Mo_above_the_undisturbed_layer's_highest_heavy_atom_Å": -0.2, "bader_charge_of_the_bound_molecule_e": -1.89, "binding_energy_eV": {"r²SCAN+rVV10": -6.58, "rev-vdW-DF2": -6.01, "optB88-vdW": -5.97, "spread": "0.61 eV (9%)"}, "vibrations": "estimated", "desorption": {"log10_prefactor_per_second_at_400_C": 18.1, "log10_rate_constant_per_second": {"r²SCAN+rVV10": [-44.0, -30.2, -21.4], "rev-vdW-DF2": [-38.6, -25.9, -17.9], "optB88-vdW": [-38.1, -25.6, -17.6], "spread": [5.9, 4.6, 3.8]}}}, "fastest_reaction_by_r²SCAN+rVV10_at_400_C": {"equation": "MoCl₅ → MoCl₄* + Cl*", "doubts": ["Some of these results are doubtful; see the notes after them."], "sort": "scission of its Mo–Cl bond", "reaction_energy_eV": {"r²SCAN+rVV10": -6.33, "rev-vdW-DF2": -5.83, "optB88-vdW": -5.71, "spread": "0.62 eV (10%)"}, "vibrations": "from the clean face and estimated", "notes_on_the_results": {"doubts": ["Its energy rises all the way to its products, with no transition state. By r²SCAN+rVV10 at 400 °C its product mostly falls back, so its rate rests on the assumed further step, and would be higher if that is quicker, as when its parts move apart on the metal or one of them desorbs."]}}, "log10_rate_of_the_fastest_reaction_per_site_per_second": {"r²SCAN+rVV10": [-2.4, -1.9], "rev-vdW-DF2": [-1.8, -1.1], "optB88-vdW": [-2.5, -1.9]}}}, "comparison": {"about": "These are calculated steps on ideal slabs, and no forecast of whether or where a film grows, even where the methods agree. A rule that we built on such steps called 22 of 50 published cases of selective deposition rightly (44%), where always saying “no selectivity” gets 25. What follows comes from the same states as the rates above. The precursor's uptake is how often an empty site gains it for at least a second. Where the bound molecule stays that long, every collision is assumed to count, less any that a calculated saddle before that state turns back. Otherwise it's the collisions times the chance of its likeliest reaction that leaves its central atom there. It has a range where a product can fall back or carry that atom off, or where the whole molecule, if it ignored its neighbours, would fill most sites but leaves within a second, as the further step that uses that state up takes a second or no time. Where r²SCAN+rVV10 has a by-product leave within that second, its calculated exit is the further step, and gives no range. By our own criterion the inhibitor stays where a lone molecule takes the layer's form within 100 s at 100 Pa, and then can't return to the gas within a second. A form that loses an H to a metal, or an acidic one to a bare metallic nitride's N or a metal's adsorbed O (whose hop to the metal is assumed), stays instead unless it's over 0.2 eV uphill in free energy, with that H adsorbed or gone as H₂ at 0.1 Pa, and always where we lack the H's energy. The layer is then taken to be complete, unless heat removes one of its molecules, or takes one over the top of a scission on a metal (other than a β hydrogen's), within a second, which may only thin it, and the precursor then has no rate. Nor has it where a form that wouldn't last crosses such a top, or loses one of two fragments other than H, sooner than it returns to the gas. Otherwise, where no form stays the surface is taken to be clean, though a few molecules may still break there, and where only another form does, whose layer wasn't calculated, the precursor has no rate. A layer is full by our own cut-off on what a further molecule gains, and a missing molecule's site is as it was before the inhibitor came. Further bonds, cross-links and reactions of a molecule's leftover ligands are left out, and only a few sorts of loss were searched. A form that has given off a by-product is assumed not to return, though on a hydroxylated oxide it might, by taking a neighbouring OH's proton.", "the_inhibitor's_fate": {"Mo(110)": {"note": "These leave out its decomposition, which has no calculated rate.", "r²SCAN+rVV10": ["stays unless it decomposes", "stays unless it decomposes", "stays unless it decomposes"], "rev-vdW-DF2": ["stays unless it decomposes", "stays unless it decomposes", "stays unless it decomposes"], "optB88-vdW": ["stays unless it decomposes", "stays unless it decomposes", "stays unless it decomposes"]}, "Si₃N₄": {"r²SCAN+rVV10": ["doesn't stay", "doesn't stay", "doesn't stay"], "rev-vdW-DF2": ["doesn't stay", "doesn't stay", "doesn't stay"], "optB88-vdW": ["doesn't stay", "doesn't stay", "doesn't stay"], "HSE06-D3(BJ)": ["doesn't stay", "doesn't stay", "doesn't stay"], "ωB97M-V": ["doesn't stay", "doesn't stay", "doesn't stay"]}}, "log10_of_the_precursor's_uptake_on_Mo(110)_over_that_on_Si₃N₄": {"without the inhibitor": {"r²SCAN+rVV10": [0.0, 0.1, 0.5], "rev-vdW-DF2": [0.0, 0.5, "0.4 to 1.4"], "optB88-vdW": [0.0, 0.0]}}, "at_400_C": {"without the inhibitor": "By r²SCAN+rVV10, on Mo(110) the precursor binds by 6.8 eV and stays, and is assumed to be taken up at every collision, which is an upper limit, as any barrier on its way in is left out. On Si₃N₄ the precursor is taken up by reacting (N–H* + MoCl₅ → N–MoCl₄* + HCl), at about 10^4 s⁻¹. On Si₃N₄ that uptake is an empty site's, but most sites hold the whole molecule, and so react at about 10^2 s⁻¹. Its calculated uptake is within tenfold on the two by all 3 methods. It's over 1 s⁻¹ on both by all 3 methods."}}, "run_times": {"about": "Measured hours of all the calculations that this pair draws on, most of which other records share. A card is a GPU.", "programs": ["dft", "dft", "PET-MAD-S 1.6.0", "simple-dftd3 1.7"], "r²SCAN+rVV10": {"core_hours": 970.71}, "rev-vdW-DF2": {"core_hours": 127.93}, "optB88-vdW": {"core_hours": 120.85}, "HSE06-D3(BJ)": {"core_hours": 0.16, "card_hours": 0.07}, "ωB97M-V": {"core_hours": 0.3, "card_hours": 0.01}, "searches, and other runs": {"core_hours": 218.47, "card_hours": 0.1}}}